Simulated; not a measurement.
{"material": "amorphous Ni₇₇Y₂₃", "nominal_atomic_percent": {"Ni": 77.0, "Y": 23.0}, "how_its_cells_were_made": "The learned potential PET-MAD-S 1.6 cooled 6 melts of about 100 atoms (starting temperature 1700 to 1800 K) at 13 to 14 K/ps, with its pressure corrected to DFT's, to 45% of their starting temperature, and then to 300 K in a few ps. VASP, in r²SCAN at one k-point, with collinear spin from a ferromagnetic start, then relaxed each glass's atoms and volume at 0 K. So fast a quench leaves more disorder than a real glass has, and the composition may really crystallise or unmix.", "cell": "Number 2 of 6. One cell's values scatter about the glass's.", "atoms_in_the_cell": {"Ni": 79, "Y": 24}, "structure": {"method": "A learned potential's quench, relaxed in r²SCAN by VASP.", "cubic_cell_side_angstrom": 11.466, "positions_angstrom": {"Ni": [[6.95, 1.52, 0.8], [11.1, 0.21, 2.66], [7.84, 5.26, 5.91], [10.12, 5.12, 11.3], [7.59, 2.71, 9.98], [1.12, 1.68, 9.08], [10.07, 9.9, 7.94], [9.32, 10.33, 3.44], [5.48, 7.91, 4.03], [6.72, 8.11, 10.85], [1.03, 2.28, 2.78], [0.74, 10.21, 11.43], [10.89, 0.71, 7.85], [3.23, 0.76, 8.38], [9.8, 9.09, 5.72], [8.63, 9.64, 10.14], [2.81, 2.31, 10.54], [2.42, 5.76, 6.95], [11.1, 9.14, 1.91], [3.92, 3.55, 5.07], [1.56, 1.18, 6.75], [3.89, 7.54, 5.78], [9.89, 10.52, 0.59], [9.13, 2.84, 0.43], [6.45, 4.89, 7.76], [2.42, 8.89, 10.28], [11.13, 3.86, 1.43], [5.65, 4.14, 9.83], [7.95, 0.97, 3.87], [6.88, 11.01, 2.39], [10.09, 7.95, 3.71], [0.21, 10.57, 6.19], [3.08, 8.33, 3.64], [5.12, 6.17, 11.23], [1.18, 4.86, 2.93], [4.63, 5.35, 6.28], [7.97, 7.38, 4.63], [8.66, 0.73, 10.86], [4.85, 9.97, 3.1], [6.07, 3.43, 5.96], [9.99, 2.43, 2.93], [8.11, 3.15, 4.74], [6.09, 2.34, 8.06], [3.46, 4.61, 10.63], [2.48, 6.67, 10.79], [3.15, 3.49, 2.96], [1.66, 8.22, 0.95], [11.24, 2.99, 7.59], [4.89, 0.2, 1.28], [10.53, 11.1, 9.9], [4.04, 10.05, 8.93], [6.34, 9.76, 9.23], [0.1, 5.48, 7.26], [2.78, 11.38, 10.8], [6.19, 7.01, 6.17], [5.87, 7.1, 1.82], [4.34, 1.6, 6.35], [9.96, 4.18, 6.04], [10.23, 6.93, 1.4], [10.04, 2.23, 9.55], [2.98, 1.62, 1.35], [1.99, 3.75, 0.89], [6.87, 6.14, 9.64], [8.77, 7.04, 10.74], [5.35, 9.05, 7.09], [0.77, 5.9, 0.8], [9.78, 6.59, 5.95], [1.18, 0.55, 4.5], [0.79, 7.27, 2.9], [10.87, 7.76, 7.64], [6.98, 10.59, 0.07], [6.86, 1.24, 5.98], [2.94, 5.68, 4.52], [7.66, 3.02, 2.45], [8.91, 0.74, 1.79], [8.19, 2.97, 7.14], [1.49, 7.1, 8.62], [0.25, 9.76, 4.06], [5.48, 11.36, 7.48]], "Y": [[11.06, 8.0, 10.43], [9.82, 5.18, 3.48], [9.17, 4.86, 8.72], [1.32, 10.22, 8.48], [3.36, 10.45, 5.66], [3.32, 6.21, 1.91], [4.52, 9.14, 0.37], [8.07, 8.59, 1.8], [10.06, 1.12, 5.36], [4.37, 7.12, 8.67], [7.05, 10.01, 5.1], [7.6, 5.1, 0.6], [5.31, 0.86, 10.14], [3.55, 3.5, 8.04], [5.22, 1.49, 3.68], [1.0, 7.58, 5.53], [0.83, 4.48, 9.81], [8.13, 0.32, 8.26], [8.0, 7.98, 7.86], [2.23, 10.68, 2.3], [1.22, 3.54, 5.28], [6.04, 5.14, 3.85], [0.18, 1.45, 0.27], [4.95, 3.31, 0.91]]}}, "density": {"method": "The volume that VASP's r²SCAN gave after the learned potential's quench.", "known_error": "Against 31 measured amorphous metals it was 3% high on average, and its root-mean-square error in a change was 9%.", "g_per_cm3": 7.46}}